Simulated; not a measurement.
{"formula": "BaCdSbF", "space_group": "P4/nmm", "property": "phonon spectrum", "method": {"name": "harmonic phonons by finite displacements in r²SCAN+rVV10", "program": "The DFT code for the forces and phonopy 4.13 for the interpolation, with our own scripts for the force constants and sums", "known_error": "In our tests of r²SCAN on insulators without moments, the highest optical frequency at Γ, without any longitudinal shift, was typically 1.3% from the measured one (91 crystals) and the entropy at 298 K 1.2% (62), with nine in ten within about 6 and 4%, but one soft polar mode was 30% too low."}, "notes": ["The force constants are from frozen waves at 6 distinct wavevectors, on a superlattice that is at least 9 Å across.", "The LO–TO splitting is from Born charges and ε∞ found by perturbation theory with r²SCAN.", "The optical frequencies at Γ are without the shift of the longitudinal modes.", "On a superlattice under 10 Å across the displacements may be off by 5% or more, since it has few of the long waves on which they rest.", "The sums over the modes are given whether or not the crystal survives to each temperature, and leave out anharmonicity and thermal expansion.", "An instability between the calculated wavevectors could be missed, as could a weak one to a uniform strain.", "The Debye temperature is that of a Debye spectrum with the same mean frequency, and can lie far from the usual one, which rests on the sound waves.", "The dispersion's lines are in the reciprocal axes of the conventional cell, and run from Γ up to the wave that doubles the primitive cell. A point with * is interpolated, which is least sure for the lowest branches, and can make a real mode imaginary. At ζ = 0 the longitudinal modes have their shift for that direction. On a superlattice under 10 Å across, a low mode with * can be off by half or more, as one was in our test of HfVGe.", "The values leave out spin–orbit coupling.", "The remaining notes are on the crystal's structure and ground state.", "Without spin–orbit coupling, a narrow gap in r²SCAN+rVV10 of a compound of Sb, Te, Hg or Tl can be too wide as well as too narrow.", "With spin–orbit coupling a gap in r²SCAN+rVV10 is usually too narrow, so it needn't be nearer the real one than the gap without."], "values": {"has_imaginary_modes": false, "highest_frequency_cm-1": 309, "optical_frequencies_at_gamma_cm-1": [53, 53, 60, 60, 65, 88, 93, 93, 109, 111, 111, 132, 132, 135, 151, 199, 199, 199, 224, 224, 235], "highest_longitudinal_frequency_at_gamma_cm-1": 309, "frequencies_at_zone_boundary_cm-1": {"Z": [31, 31, 34, 34, 41, 55, 70, 70, 88, 88, 89, 111, 111, 116, 132, 132, 134, 165, 198, 200, 200, 224, 224, 309], "X": [41, 41, 53, 53, 71, 71, 76, 76, 86, 86, 118, 118, 120, 120, 136, 136, 145, 145, 204, 204, 212, 212, 235, 235], "M": [51, 51, 70, 70, 70, 70, 80, 80, 85, 85, 117, 117, 132, 132, 138, 138, 149, 149, 189, 189, 198, 198, 259, 259], "R": [52, 52, 53, 53, 58, 58, 75, 75, 85, 85, 121, 121, 126, 126, 134, 134, 143, 143, 202, 202, 212, 212, 238, 238], "A": [53, 53, 70, 70, 71, 71, 77, 77, 81, 81, 125, 125, 127, 127, 138, 138, 151, 151, 189, 189, 199, 199, 257, 257]}, "dispersion_cm-1": {"(ζ, 0, 0)": {"ζ = 0": [0, 0, 0, 53, 53, 60, 60, 65, 88, 93, 93, 109, 111, 132, 132, 135, 135, 151, 199, 199, 224, 224, 228, 235], "ζ = 1/8*": [17, 23, 33, 53, 54, 60, 61, 67, 87, 91, 99, 109, 112, 131, 132, 132, 138, 150, 200, 201, 222, 223, 230, 231], "ζ = 1/4*": [32, 41, 48, 52, 55, 65, 65, 78, 84, 88, 108, 112, 113, 129, 131, 131, 141, 149, 203, 205, 209, 221, 230, 235], "ζ = 3/8*": [40, 45, 47, 56, 60, 70, 75, 82, 84, 87, 108, 116, 121, 125, 132, 135, 144, 147, 203, 206, 207, 216, 232, 237], "ζ = 1/2": [41, 41, 53, 53, 71, 71, 76, 76, 86, 86, 118, 118, 120, 120, 136, 136, 145, 145, 204, 204, 212, 212, 235, 235]}, "(ζ, ζ, 0)": {"ζ = 0": [0, 0, 0, 53, 53, 60, 60, 65, 88, 93, 93, 109, 111, 132, 132, 135, 135, 151, 199, 199, 224, 224, 228, 235], "ζ = 1/8*": [25, 31, 44, 49, 60, 61, 63, 68, 80, 97, 97, 109, 118, 130, 131, 132, 138, 150, 193, 208, 218, 220, 231, 234], "ζ = 1/4*": [42, 45, 54, 59, 66, 71, 71, 76, 82, 100, 107, 110, 127, 127, 130, 134, 142, 149, 189, 200, 208, 212, 242, 246], "ζ = 3/8*": [49, 51, 63, 65, 68, 73, 78, 80, 82, 94, 114, 123, 128, 131, 133, 133, 148, 149, 187, 195, 198, 206, 254, 255], "ζ = 1/2": [51, 51, 70, 70, 70, 70, 80, 80, 85, 85, 117, 117, 132, 132, 138, 138, 149, 149, 189, 189, 198, 198, 259, 259]}, "(0, 0, ζ)": {"ζ = 0": [0, 0, 0, 53, 53, 60, 60, 77, 88, 93, 93, 109, 111, 111, 132, 132, 135, 166, 199, 199, 199, 224, 224, 309], "ζ = 1/8*": [9, 9, 12, 50, 50, 62, 62, 75, 88, 92, 92, 111, 111, 111, 132, 132, 135, 166, 199, 199, 199, 224, 224, 309], "ζ = 1/4*": [17, 17, 24, 45, 45, 66, 66, 69, 88, 91, 91, 111, 111, 113, 132, 132, 135, 165, 198, 200, 200, 224, 224, 309], "ζ = 3/8*": [25, 25, 35, 39, 39, 61, 69, 69, 89, 89, 89, 111, 111, 115, 132, 132, 134, 165, 198, 200, 200, 224, 224, 309], "ζ = 1/2": [31, 31, 34, 34, 41, 55, 70, 70, 88, 88, 89, 111, 111, 116, 132, 132, 134, 165, 198, 200, 200, 224, 224, 309]}}, "density_of_states": {"bin_width_cm-1": 20, "percent_of_modes": [0, 3, 12, 18, 9, 8, 18, 7, 0, 6, 10, 4, 4, 0, 0, 0]}, "mean_frequency_cm-1": 124, "mean_frequency_by_element_cm-1": {"Ba": 91, "Cd": 90, "Sb": 106, "F": 210}, "debye_temperature_of_the_mean_frequency_K": 238, "widest_gap_cm-1": 21, "branch_groups": [{"branches": 18, "range_cm-1": [0, 166], "kinetic_energy_percent": {"Cd": 33, "Sb": 33, "Ba": 32}}, {"branches": 6, "range_cm-1": [187, 309], "kinetic_energy_percent": {"F": 95}}], "zero_point_energy_meV_per_atom": 23.1, "vibrational_free_energy_meV_per_atom": {"50 K": 22, "100 K": 15, "200 K": -11, "298 K": -49, "600 K": -209, "1000 K": -481}, "vibrational_entropy_J_per_K_mol_atoms": {"50 K": 6.9, "100 K": 17.5, "200 K": 32.2, "298 K": 41.6, "600 K": 58.7, "1000 K": 71.4}, "isochoric_heat_capacity_J_per_K_mol_atoms": {"50 K": 11.3, "100 K": 18.9, "200 K": 23.0, "298 K": 24.0, "600 K": 24.7, "1000 K": 24.9}, "isochoric_specific_heat_at_298_K_J_per_g_K": 0.246, "mean_on_site_force_constant_N_per_m": {"Ba": 79, "Cd": 63, "Sb": 91, "F": 51}, "rms_displacement_along_one_axis_at_298_K_Å": {"Ba": 0.108, "Cd": 0.122, "Sb": 0.109, "F": 0.119}, "rms_displacement_along_one_axis_at_0_K_Å": {"Ba": 0.04, "Cd": 0.045, "Sb": 0.041, "F": 0.068}, "rms_displacement_by_axis_at_298_K_Å": {"Ba": {"c": 0.121, "perpendicular to c": 0.1}, "Cd": {"c": 0.133, "perpendicular to c": 0.116}, "Sb": {"c": 0.109, "perpendicular to c": 0.108}, "F": {"c": 0.125, "perpendicular to c": 0.116}}}, "structure": {"origin_choice": 2, "cell": {"a": 4.595, "c": 9.659}, "sites": [["Ba", "2c", 0.25, 0.25, 0.3601], ["Cd", "2a", 0.75, 0.25, 0], ["Sb", "2c", 0.25, 0.25, 0.8126], ["F", "2b", 0.75, 0.25, 0.5]], "relaxed_in": "r²SCAN+rVV10", "starting_structure": "a measured one from the Crystallography Open Database"}, "ground_state": {"method": "r²SCAN+rVV10", "program": "dft", "energy_above_hull_meV_per_atom": 0, "magnetic_order": "none"}, "notes_on_the_results": {"notes": ["The zone's boundary is listed only where a wave doubles the cell. The softest mode there has 57% of its kinetic energy on Ba and 28% on Sb, and moves the atoms mostly perpendicular to c."]}, "run_times": {"this_property": ["r²SCAN+rVV10 single point (8 atoms, 512 k-points): 20 s on 4 vCPUs (AMD EPYC).", "r²SCAN+rVV10 single point, 23 runs: from 26 s (8 atoms, 512 k-points) to 73 s (16 atoms, 256 k-points) on 16 vCPUs (AMD EPYC), summing to 18 min.", "r²SCAN DFPT permittivity and Born charges with their ground state (8 atoms, 192 k-points, further k-points of its own for the field's response): 63 s on 4 vCPUs (Intel Xeon 6975P-C).", "phonopy, phonon spectrum and thermal properties from given force constants (8 atoms): 2 s on 4 vCPUs (Intel Xeon).", "phonopy, phonon density of states from given force constants (8 atoms): 1 s on 4 vCPUs (Intel Xeon).", "phonopy, phonon dispersion from given force constants (8 atoms): 1 s on 4 vCPUs (Intel Xeon).", "Together these used 4.8 vCPU-hours."]}}